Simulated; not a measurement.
{"formula": "La2TiPd3As4", "space_group": "P-4m2", "property": "electric field gradients and quadrupole couplings", "method": {"name": "r²SCAN", "program": "dft", "known_error": "In our tests on 74 crystals, none a known magnet or with a U, 83 quadrupole couplings lay typically 10% from the measured ones, but small ones can be far off, and in four salts with nearly degenerate d orbitals Fe's Mössbauer splittings were mostly 1.6 to 3 times too large."}, "notes": ["The gradients are for atoms at rest. Vzz is the tensor's principal value of largest size. A coupling is the size of eQVzz/h, for the isotope's tabulated quadrupole moment Q (Stone, IAEA, INDC(NDS)-0833, 2021). A site's number counts its element's sites in the structure's order.", "The gradients are those of the magnetic state, whose order, uneven filling of the orbitals or slight distortion can give a site a gradient or an asymmetry that the structure's symmetry forbids. Where it makes a site's atoms differ, the largest is given. An NQR line leaves out the hyperfine field of that order, which would split it.", "The remaining notes are on the crystal's structure and ground state.", "r²SCAN can give a metal moments that are too large, or that the real one lacks, and can choose the wrong order."], "caution": "Some of these results are doubtful; see the notes after them.", "values": {"sites": {"La": {"Vzz_1e21_V_per_m2": 0.15, "asymmetry": 0.01, "isotope": "139La", "quadrupole_coupling_size_MHz": 0.728, "highest_NQR_line_MHz": 0.156}, "Ti": {"Vzz_1e21_V_per_m2": -1.53, "asymmetry": 0.0, "isotope": "49Ti", "quadrupole_coupling_size_MHz": 9.12, "highest_NQR_line_MHz": 1.95}, "Pd1": {"Vzz_1e21_V_per_m2": null}, "Pd2": {"Vzz_1e21_V_per_m2": null}, "As1": {"Vzz_1e21_V_per_m2": -10.6, "asymmetry": 0.0, "Vzz_axis": "along c", "isotope": "75As", "quadrupole_coupling_size_MHz": 79.8, "highest_NQR_line_MHz": 39.9}, "As2": {"Vzz_1e21_V_per_m2": -13.0, "asymmetry": 0.0, "Vzz_axis": "along c", "isotope": "75As", "quadrupole_coupling_size_MHz": 97.6, "highest_NQR_line_MHz": 48.8}, "As3": {"Vzz_1e21_V_per_m2": -8.23, "asymmetry": 0.7, "Vzz_axis": "at right angles to c", "isotope": "75As", "quadrupole_coupling_size_MHz": 61.9, "highest_NQR_line_MHz": 33.4}}}, "structure": {"cell": {"a": 4.416, "c": 10.293}, "sites": [["La", "2g", 0, 0.5, 0.2679], ["Ti", "1a", 0, 0, 0], ["Pd", "1b", 0.5, 0.5, 0], ["Pd", "2g", 0, 0.5, 0.6198], ["As", "1c", 0.5, 0.5, 0.5], ["As", "1d", 0, 0, 0.5], ["As", "2g", 0, 0.5, 0.865]], "relaxed_in": "r²SCAN", "starting_structure": "a calculated one from the Alexandria database"}, "ground_state": {"method": "r²SCAN", "program": "dft", "energy_above_hull_meV_per_atom": 111, "magnetic_order": "ferromagnetic", "kind_of_order_is_decided_in_this_method": false}, "notes_on_the_results": {"notes": ["In 10²¹ V/m², Vzz comes out as +2.7 (asymmetry 0.00) at Pd1 and +1.52 (asymmetry 0.11) at Pd2. That isn't given as a value, since it's what is left of large parts that cancel, on which our codes have disagreed.", "By Löwdin's projections, As1's p orbital along the axis of Vzz holds 1.30 electrons, and the two across it 1.13 each on average; As2's p orbital along the axis of Vzz holds 1.32 electrons, and the two across it 1.12 each on average; As3's p orbital along the axis of Vzz holds 1.34 electrons, and the two across it 1.29 each on average. These counts move charge from anions to cations, so they compare only between sites with like neighbours, and to about 0.03 electron. In our tests an imbalance of under 0.2 electron followed the gradient poorly.", "At La and Ti, a coarser mesh of k-points may change the gradient by up to a quarter, or by 0.04 × 10²¹ V/m² where it is small.", "The remaining notes are on the crystal's structure and ground state.", "The magnetic order is undecided, since the lowest states are too close to rank with confidence."]}, "run_times": {"this_property": ["r²SCAN single point with electric field gradients, 2 runs (10 atoms, spin-polarised): 78 s (968 k-points) and 2.2 min (1,960 k-points) on 16 vCPUs.", "r²SCAN single point (10 atoms, 512 k-points, spin-polarised): 45 s on 16 vCPUs (AMD EPYC).", "Together these used 69 vCPU-minutes."]}}